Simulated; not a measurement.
{"formula": "PdAuTeO6", "space_group": "C2/c", "property": "magnetic ground state among collinear orders", "method": {"name": "r²SCAN", "program": "dft", "known_error": "On insulators without a U in our tests, it told rightly whether a magnet has a net moment or is an antiferromagnet in 124 of 135, missed measured ordered moments by 0.4 μB on average, and gave an order to 9 of 22 that really have none. Its competing phases and elements may have used one too. Put on one zero, their energies agreed within 0.13 meV per atom in nine of ten, but about one magnetic run in fifty ended in another state."}, "notes": ["The moments are spins alone, and a site's is that within a sphere whose radius is about 0.4 of its atom's shortest bond.", "A label such as O2 counts that element's sites, in the structure's order.", "The values with spin–orbit coupling rest on a further run, with no atom moved and the spins started along c. All the others leave it out."], "caution": "Some of these results are doubtful; see the notes after them.", "values": {"magnetic_order": "antiferromagnetic", "kind_of_order_is_decided_in_this_method": false, "net_moment_μB_per_formula_unit": 0.0, "site_moments_μB": {"Au": [0.38, -0.38], "O2": [0.03, -0.03], "O1": [0.04, -0.04]}, "with_spin_orbit": {"sizes_of_spin_moments_μB": {"Au": 0.34}}, "without_it_on_the_same_k_points": {"sizes_of_spin_moments_μB": {"Au": 0.37}}, "list_of_orders": [{"order": "parallel spins (0.5 μB on Au)", "energy_meV_per_magnetic_atom": 0}, {"order": "spins opposed in half of the Au–Au pairs at 4.72 Å and none at 5.20 Å", "energy_meV_per_magnetic_atom": 12.9}, {"order": "spins opposed in none of the Au–Au pairs at 4.72 Å and 1/3 at 5.20 Å", "energy_meV_per_magnetic_atom": 15.8}, {"order": "the ground state's order (spins opposed in all of the Au–Au pairs at 4.72 Å and 2/3 at 5.20 Å)", "energy_meV_per_magnetic_atom": 27}]}, "structure": {"cell": {"a": 5.094, "b": 9.191, "c": 9.672, "beta": 94.94}, "sites": [["Pd", "4e", 0, 0.3735, 0.25], ["Au", "4a", 0, 0, 0], ["Te", "4e", 0, 0.7044, 0.25], ["O", "8f", 0.1571, 0.4592, 0.8616], ["O", "8f", 0.19, 0.1462, 0.8661], ["O", "8f", 0.2039, 0.2213, 0.357]], "relaxed_in": "r²SCAN", "starting_structure": "a calculated one from the Alexandria database"}, "ground_state": {"method": "r²SCAN", "program": "dft", "energy_above_hull_meV_per_atom": 55}, "notes_on_the_results": {"notes": ["By their coarse meshes of k-points, the list's energies can be several meV off.", "The crystal's relaxation began in space group P-31c with 18 atoms in the primitive cell, and didn't keep that symmetry.", "The magnetic order is undecided, since the states that were compared may fill their orbitals differently. The values are for the one that ends lowest. Spins are opposed in all of the Au–Au pairs at 4.84 Å and in none at 5.09 Å. The spins form alternating (011) layers, 3.3 Å apart.", "This is the lowest state found from 15 collinear starts. The list's distances and energies, per Au, are from rougher runs with fewer k-points, on the structure relaxed from parallel spins. With the two compared states relaxed and with the full k-points, this state lies 281 meV per Au below parallel spins. The list leaves out further states, from +36 up.", "This order ends lower than in the list, after a relaxation that strains the crystal by up to 4.8% and shifts atoms by up to 0.40 Å.", "The starting structure's symmetry leaves electrons in a partly filled degenerate level, which this order's lower symmetry splits. Parallel spins weren't found with it split alike, so the difference between the two isn't a coupling of spins alone.", "The ground state's band edges weren't searched for again with spin–orbit coupling, so its gap with that may be too wide.", "Without a U, the gap in r²SCAN of a compound with moments on an open d shell can be several times too narrow."]}}